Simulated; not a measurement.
{"fragment": "CH3", "formula": "CH3", "face": "δ-Ni₂Si(100)", "about": "Part of a network of reactions for the thermal atomic layer deposition of Ni2Si on itself. The slab was cut from the crystal at rev-vdW-DF2's lattice (a = 5.016, b = 3.715, c = 7.040 Å), and is 6.9 Å thick, with its lowest 44% of atoms held and Ni outermost. In rev-vdW-DF2 it had the lowest surface energy, by only 1 to 3%, of 57 endings of 9 low-index faces that aren't polar, each in its smallest cell, at chemical potentials midway between those of the film's equilibria with its two neighbouring solids. In rev-vdW-DF2's tests of this slab with Cl, CO and an adatom, a finer k-mesh than the energies' moved an energy of adsorption by up to 0.007 eV (0.5%), a wider cell (where the site was the same) by 0.009 eV (0.7%), and more held layers by 0.07 eV (5.0%), where the percentages are of those energies' mean size. The film is taken to be this form of the crystal, though it may grow in another, or be amorphous.", "method": "Plane-wave PAW DFT. rev-vdW-DF2 made the structures and vibrations, from starts that learned potentials proposed, and r²SCAN+rVV10, optB88-vdW and RPBE are single points on those structures. optB88-vdW is close kin to rev-vdW-DF2, so their agreement shows little, and RPBE has no dispersion, so it binds large fragments too weakly. A star marks what is adsorbed. Each fragment is alone in its cell on a clean face, where a film that grows is crowded and rough. Energies are electronic, with no zero-point energy unless they say so. The slab is Ni48Si24, with its lowest 32 atoms held, in a cell of 1.05 nm² by 22.5 Å, with a dipole correction. Its k-mesh is 2×2 shifted for structures and 3×3 for energies, which are extrapolated from a Gaussian smearing of 0.2 eV. Each energy had a search for lower electronic states. rev-vdW-DF2's also tested for a magnet, and the other methods have spin only where it found one. Free molecules and solids were relaxed in rev-vdW-DF2 too, in cells and meshes of their own, and each method has one cutoff for them and the slab. Atoms count as bonded within 1.22 times the sum of their covalent radii plus 0.1 Å, and hollows of different stacking aren't told apart. Wavenumbers are with the slab held still, so by the reduced mass the stretch of a bond to one of its atoms is too low, by up to about half where that atom is much the lighter.", "search": "The learned potential PET-MAD relaxed 32 starts, which were made by docking it at random sites. It then tried 16 changes to the lowest. Another learned potential relaxed 96 more starts. DFT relaxed 5 of the proposed structures.", "known_errors": ["Against 9 binding energies of H, O and small molecules on Ru, Rh and Ir, derived from measurements, the mean absolute error was 0.33 eV (29% of the mean size) in rev-vdW-DF2, 0.49 (43%) in r²SCAN+rVV10, 0.33 (29%) in optB88-vdW and 0.29 (25%) in RPBE. In rev-vdW-DF2, all of them were too strong. RPBE's error is mostly that of NH₃ and two alkanes, which it binds too weakly or not at all. In rev-vdW-DF2, 7 differences between them of over 0.2 eV (0.61 on average) were 25% off, and 100% had the right sign. So rev-vdW-DF2 missed our pass mark (0.2 eV and 25%, with differences under 50% off and 85% right in sign). Trends between faces are barely tested. No measured case had a halogen, a precursor or a large ligand, or was on Mo or a compound.", "A random 75 early fragments were searched again, about three times as hard and from another seed. In rev-vdW-DF2 that found a state over 0.1 eV lower (3% of a mean formation energy) in 6 of them, by at most 0.8 eV. The larger ones among them had had about 50 to 65 starts on PET-MAD, where later ones have 112."], "adsorption_energy_eV": {"reaction": "CH3(g) → CH3*", "unpaired_electrons_in_the_gas": 1, "rev-vdW-DF2": -2.18, "r²SCAN+rVV10": -2.15, "optB88-vdW": -2.11, "RPBE": -1.64, "range": "0.54 eV, 27% of their mean size (0.07 eV without RPBE)", "signs": "agree"}, "formation_energy_eV": {"reaction": "CH4(g) → CH3* + 0.5 H2(g)", "rev-vdW-DF2": 0.28, "r²SCAN+rVV10": 0.19, "optB88-vdW": 0.31, "RPBE": 0.73, "range": "0.54 eV, 143% of their mean size (0.12 eV without RPBE)", "signs": "agree"}, "desorption": {"about": "Whole, by detailed balance with an ideal gas, assuming that every collision sticks with no barrier, on 15 sites a nm². It may react sooner. The adsorbate's atoms vibrate harmonically on a rigid slab, with imaginary modes and those under 50 cm⁻¹ raised to that, which understates the entropy of what is loosely bound.", "°C": [200, 300, 400], "rev-vdW-DF2_zero_point_change_on_adsorbing_eV": 0.15, "free_energy_of_adsorption_at_10_Pa_eV": {"rev-vdW-DF2": [-0.91, -0.66, -0.42], "r²SCAN+rVV10": [-0.88, -0.64, -0.39], "optB88-vdW": [-0.84, -0.59, -0.34], "RPBE": [-0.37, -0.12, 0.12]}, "log10_rate_constant_per_s": {"rev-vdW-DF2": [-5.4, -1.6, 1.1], "r²SCAN+rVV10": [-5.1, -1.3, 1.3], "optB88-vdW": [-4.6, -0.9, 1.7], "RPBE": [0.4, 3.2, 5.2], "range": [5.8, 4.8, 4.1], "range_without_RPBE": [0.8, 0.7, 0.6]}}, "in_rev-vdW-DF2": {"bonded": "C to 1 Ni and 1 Si; H to 1 Ni", "bonds_to_the_slab_Å": {"C1–Si(s)": [1.97], "C1–Ni(s)": [2.2], "H2–Ni(s)": [1.79]}, "own_bonds_Å": {"C1–H2": 1.15, "C1–H3": 1.1, "C1–H4": 1.1}, "bader_charge_e": -0.57, "bader_charges_e": {"C1": -0.65, "H2": -0.01, "H3": 0.05, "H4": 0.05}, "work_function_eV": {"clean": 4.95, "with_it": 4.67}, "d_band_centre_of_the_bonded_atoms_when_clean_eV": -1.33, "largest_move_of_a_slab_atom_Å": 0.07, "wavenumbers_cm-1": "133 222 296 461 715 756 1278 1280 1428 2482 2969 3043", "poses_and_their_eV_above_it_on_the_structures_mesh": [["C to 1 Ni and 1 Si; H to 1 Ni", 0.0], ["C to 1 Ni and 1 Si", 0.15], ["C to 2 Ni", 0.19], ["C to 1 Ni", 0.28], ["C to 2 Ni and 1 Si", 0.45]], "structure_Å": "C1 0.00 0.00 1.33; H2 0.75 0.79 1.69; H3 -0.96 0.31 1.77; H4 0.36 -0.94 1.77; Si(s) -0.34 -0.35 -0.58; Ni(s) 1.22 1.30 0.04"}, "run_times": ["a search for a fragment's poses with the learned potential PET-MAD (76 atoms): 157 s on 16 vCPUs (AMD EPYC).", "relaxations with a learned potential, and not DFT (76 atoms): 11 s on one shared H100.", "rev-vdW-DF2 relaxation of a slab, 6 runs (72 to 76 atoms): 23 to 94 s each on 16 vCPUs (AMD EPYC, Intel Xeon).", "rev-vdW-DF2 single point on a slab, with a search for lower electronic states, 3 runs (72 to 76 atoms): 21 to 299 s each on 16 vCPUs (AMD EPYC).", "r²SCAN+rVV10 single point on a slab, with a search for lower electronic states, 2 runs (72 to 76 atoms): 89 to 159 s each on 16 vCPUs (AMD EPYC).", "optB88-vdW single point on a slab, with a search for lower electronic states, 2 runs (72 to 76 atoms): 32 to 69 s each on 16 vCPUs (AMD EPYC).", "RPBE single point on a slab, with a search for lower electronic states, 2 runs (72 to 76 atoms): 26 to 46 s each on 16 vCPUs (AMD EPYC).", "rev-vdW-DF2 force constants of an adsorbate by finite differences in the DFT code (76 atoms): 360 s on 16 vCPUs (AMD EPYC)."]}